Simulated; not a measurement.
{"formula": "ZrPd3", "space_group": "P6_3/mmc", "property": "a calculation that gave no result", "of": "relaxed structure and ground state", "method": {"name": "AM05", "program": "VASP 6.6.1", "in_general": "The crystal is relaxed with density functional theory in VASP, a plane-wave PAW code, using AM05, a GGA functional, with spin. DFT starts from a learned potential's guess (PET-MAD or PET-OMat) where that lies near the starting structure, and from the starting structure too where the guess goes far. A few collinear magnetic orders are tried wherever a moment survives, and the relaxation keeps the starting symmetry unless such an order lowers it. All this is at 0 K, for perfectly ordered crystals, without zero-point energy, spin–orbit coupling, a Hubbard U or long-range dispersion forces. VASP gives the energies, forces and stresses, and our own optimiser moves the atoms and the cell, with the stress corrected for the finite cutoff."}, "notes": ["Its times may leave out other runs that it had begun."], "structure": {"relaxed_in": null, "starting_structure": "a measured one from the Crystallography Open Database", "before_relaxation": {"space_group": "P6_3/mmc", "cell": {"a": 5.612, "c": 9.235}, "sites": [["Zr", "2a", 0, 0, 0], ["Zr", "2c", "1/3", "2/3", 0.25], ["Pd", "6g", 0.5, 0, 0], ["Pd", "6h", 0.833, 0.666, 0.25]]}}, "notes_on_the_results": {"notes": ["The electrons did not reach self-consistency."]}, "run_times": {"this_calculation": ["VASP, AM05 single point, with its SCF unconverged, 2 runs (16 atoms, 32 k-points, spin-polarised, light settings): 22 to 23 min each on 32 vCPUs (Intel Xeon).", "VASP, check of an input that wasn't run, unfinished: 1 s on 32 vCPUs (Intel Xeon).", "Together these used 24 vCPU-hours."]}}